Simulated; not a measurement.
{"formula": "Ba4GaSi3", "space_group": "Pmm2", "property": "electric field gradients and quadrupole couplings", "method": {"name": "r²SCAN", "program": "dft", "known_error": "In our tests on 74 crystals, none a known magnet or with a U, 83 quadrupole couplings lay typically 10% from the measured ones, but small ones can be far off, and in four salts with nearly degenerate d orbitals Fe's Mössbauer splittings were mostly 1.6 to 3 times too large."}, "notes": ["The gradients are for atoms at rest. Vzz is the tensor's principal value of largest size. A coupling is the size of eQVzz/h, for the isotope's tabulated quadrupole moment Q (Stone, IAEA, INDC(NDS)-0833, 2021). A site's number counts its element's sites in the structure's order.", "The gradients are those of the magnetic state, whose order, uneven filling of the orbitals or slight distortion can give a site a gradient or an asymmetry that the structure's symmetry forbids. Where it makes a site's atoms differ, the largest is given. An NQR line leaves out the hyperfine field of that order, which would split it."], "caution": "Some of these results are doubtful; see the notes after them.", "values": {"sites": {"Ba1": {"Vzz_1e21_V_per_m2": 2.06, "asymmetry": 0.78, "isotope": "137Ba", "quadrupole_coupling_size_MHz": 11.7, "highest_NQR_line_MHz": 6.43}, "Ba2": {"Vzz_1e21_V_per_m2": -5.09, "asymmetry": 0.01, "isotope": "137Ba", "quadrupole_coupling_size_MHz": 29.1, "highest_NQR_line_MHz": 14.5}, "Ba3": {"Vzz_1e21_V_per_m2": 1.35, "asymmetry": 0.65, "isotope": "137Ba", "quadrupole_coupling_size_MHz": 7.72, "highest_NQR_line_MHz": 4.12}, "Ba4": {"Vzz_1e21_V_per_m2": -3.68, "asymmetry": 0.98, "isotope": "137Ba", "quadrupole_coupling_size_MHz": 21.0, "highest_NQR_line_MHz": 12.1}, "Ga": {"Vzz_1e21_V_per_m2": 3.11, "asymmetry": 0.57, "Vzz_axis": "along b", "isotope": "69Ga", "quadrupole_coupling_size_MHz": 12.9, "highest_NQR_line_MHz": 6.78}, "Si1": {"Vzz_1e21_V_per_m2": 3.44, "asymmetry": 0.95}, "Si2": {"Vzz_1e21_V_per_m2": 1.21, "asymmetry": 0.91}, "Si3": {"Vzz_1e21_V_per_m2": -3.49, "asymmetry": 0.94}}}, "structure": {"cell": {"a": 4.218, "b": 5.03, "c": 12.323}, "sites": [["Ba", "1a", 0, 0, 0], ["Ba", "1b", 0, 0.5, 0.4888], ["Ba", "1c", 0.5, 0, 0.2715], ["Ba", "1d", 0.5, 0.5, 0.7741], ["Ga", "1a", 0, 0, 0.6896], ["Si", "1b", 0, 0.5, 0.1909], ["Si", "1c", 0.5, 0, 0.5721], ["Si", "1d", 0.5, 0.5, 0.0794]], "relaxed_in": "r²SCAN", "starting_structure": "a calculated one from the Alexandria database"}, "ground_state": {"method": "r²SCAN", "program": "dft", "energy_above_hull_meV_per_atom": 14, "magnetic_order": "ferromagnetic", "kind_of_order_is_decided_in_this_method": false}, "notes_on_the_results": {"notes": ["By Löwdin's projections, Ga's p orbital along the axis of Vzz holds 0.74 electrons, and the two across it 0.76 each on average. These counts move charge from anions to cations, so they compare only between sites with like neighbours, and to about 0.03 electron. In our tests an imbalance of under 0.2 electron followed the gradient poorly.", "At Ba1, Ba2, Ba3, Ba4, Si1, Si2 and Si3, a coarser mesh of k-points may change the gradient by up to a quarter, or by 0.04 × 10²¹ V/m² where it is small.", "Where the asymmetry is near 1, Vzz's sign and axis say little.", "The remaining notes are on the crystal's structure and ground state.", "The magnetic order is undecided, since the lowest states are too close to rank with confidence. DFT often gives a metal weak moments that the real one lacks, so this one's may not be real."]}, "run_times": {"this_property": ["r²SCAN single point with electric field gradients, 2 runs (8 atoms, spin-polarised): 63 s (720 k-points) and 98 s (1,540 k-points) on 16 vCPUs (AMD EPYC).", "r²SCAN single point (8 atoms, 336 k-points, spin-polarised): 44 s on 16 vCPUs (AMD EPYC).", "Together these used 55 vCPU-minutes."]}}